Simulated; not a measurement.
{"formula": "Ba3U2PuO9", "space_group": "Cm", "property": "refractive index and optical absorption", "method": {"name": "r²SCAN+U by independent particles, moved to HSE06's gap, without excitons, local fields, phonons or spin–orbit coupling", "program": "dft", "known_error": "We have no test on magnets, and in our tests on 54 other crystals with direct gaps over 1.2 eV, it missed the refractive index measured below the gap by 3% on average."}, "notes": ["Spin–orbit coupling, which is left out, splits a partly filled f shell, and may change the gap and this spectrum markedly.", "The onsets share the error of HSE06's gap. We have no test on such magnets, and in our tests on four magnetic dioxides of actinides HSE06 missed the measured gap by 0.3 eV on average.", "Coordinates of k are in the reciprocal axes of the conventional cell.", "The remaining notes are on the crystal's structure and ground state.", "A partly filled 5f shell has several states in r²SCAN, and a calculation can end in one that is up to 0.1 eV per atom above the lowest, with another gap and another ranking of the magnetic orders.", "The ground state's moments on uranium and plutonium are the spins alone, without the orbital moments that spin–orbit coupling brings. The real moments on uranium and plutonium, and their order, may be quite different, or they may vanish.", "r²SCAN puts the filled 5f levels of plutonium too high and the empty ones too low, so the real gap may be much wider than r²SCAN's, as it was by 1.5 to 2 eV in our tests of three dioxides.", "The ground state's two gaps alone don't show whether spin–orbit coupling has inverted the bands.", "With spin–orbit coupling a gap in r²SCAN+U is usually too narrow, unless the bands are inverted, so it needn't be nearer the real one than the gap without.", "r²SCAN+U can choose the wrong magnetic order, or give one to a crystal that really has none.", "With a U, an order of the f orbitals can distort a crystal far more than it really does."], "caution": "Some of these results are doubtful; see the notes after them.", "values": {"refractive_index_at_long_wavelengths": 2.13, "electronic_permittivity": 4.54, "refractive_index_at_589_nm": 2.34, "refractive_index_at_589_nm_by_polarisation": {"along b": 2.32, "at 13° from a": 2.34, "at 13° from c": 2.38}, "birefringence_at_long_wavelengths": 0.035, "birefringence_at_589_nm": 0.059, "abbe_number": null, "onset_of_direct_absorption_at_1_per_μm_eV": 2.25, "onset_above_band_gap_eV": 0.23, "onset_of_direct_absorption_at_10_per_μm_eV": 2.48, "direct_absorption_at_589_nm_per_μm": 0.029, "efficiency_of_an_ideal_solar_cell_0.5_μm_thick_by_direct_absorption_percent": 16.1}, "structure": {"cell": {"a": 10.859, "b": 6.231, "c": 7.717, "beta": 90.27}, "sites": [["Ba", "2a", 0, 0, 0], ["Ba", "2a", 0.3258, 0, 0.3407], ["Ba", "2a", 0.6576, 0, 0.6628], ["U", "2a", 0.3327, 0, 0.8382], ["U", "2a", 0.666, 0, 0.1658], ["Pu", "2a", 0.0034, 0, 0.5004], ["O", "2a", 0.2003, 0, 0.6422], ["O", "2a", 0.4647, 0, 0.0468], ["O", "2a", 0.8552, 0, 0.2851], ["O", "4b", 0.1087, 0.2546, 0.3495], ["O", "4b", 0.2219, 0.2465, 0.9694], ["O", "4b", 0.4393, 0.2414, 0.7016]], "relaxed_in": "r²SCAN+U (U = 1 eV on uranium)", "starting_structure": "a calculated one from the Alexandria database"}, "ground_state": {"method": "r²SCAN+U", "program": "dft", "energy_above_hull_meV_per_atom": 29, "magnetic_order": "ferromagnetic", "kind_of_order_is_decided_in_this_method": false}, "notes_on_the_results": {"notes": ["Every transition is moved up by 1.27 eV, which makes the least direct gap 2.07 eV, as in HSE06. The band gap in HSE06 is 2.01 eV, and without phonons nothing is absorbed between the two.", "The transition across r²SCAN+U's least direct gap, at the zone-boundary point k = (0, 0, 0.5), is forbidden or nearly so: its Kane energy 2|p|²/m is under 0.01 eV. No transition at that point up to 3.0 eV higher has a mean Kane energy of 1 eV.", "The polarisations' onsets lie close together: their spread, from where one reaches 1 per μm to where all do, is 0.05 eV.", "Up to 9 eV, the mean ε₂, smoothed by 0.1 eV, has a peak of 2.2 at 2.6 eV.", "Light of 589 nm lies above the direct gap, so the index there is the real part of a complex one, which we haven't tested and which can change fast with the wavelength. The mean index rises by 0.1547 from 656 to 486 nm, for an Abbe number of 8.7, which doesn't count, since the crystal absorbs at or near those wavelengths.", "Sunlight (AM1.5G) offers 14.3 mA/cm² above the band gap of 2.01 eV, of which a film 500 nm thick on a mirror, with no reflection at its front, absorbs 10.3 by direct transitions. With only the radiative loss of a perfect absorber with that gap, a film's efficiency would be 16.1%. That is as uncertain as the absorption near the edge.", "The shift exceeds the gap that it corrects, so the strength of the absorption near the edge is uncertain. Where that absorption is strong, the index is uncertain too, even at long wavelengths. In a magnet one shift for all transitions is crude, and those within an ion's own shell, which colour many such crystals, are missing. With uranium and Pu, spin–orbit coupling could lower the edge by anything from almost nothing to about 1.2 eV, and no value from this spectrum is corrected for that. If p, d or f levels of uranium and Pu form a band edge, spin–orbit coupling mixes them, which can brighten a weak or forbidden transition, though not one that parity forbids. r²SCAN+U misplaces the f levels of uranium and Pu, so the transitions from or to them are unreliable.", "The remaining notes are on the crystal's structure and ground state.", "The crystal's relaxation moved far from the starting structure.", "The crystal's relaxation began in space group P-3m1 with 15 atoms in the primitive cell, and didn't keep that symmetry.", "The magnetic order is undecided, since the lowest states are too close to rank with confidence.", "The gap depends on the order: in r²SCAN+U and on the same k-points, another state, with opposed spins and no net moment, has a gap that is 0.15 eV wider."]}, "run_times": {"this_property": ["HSE06 single point with band energies, 2 runs (15 atoms, 36 k-points, bands at 4 k-points, spin-polarised): 11 to 12 min each on 16 vCPUs (Intel Xeon).", "PBEsol+U single point, 2 runs (15 atoms, 16 k-points, spin-polarised): 40 s to 1.7 min each on 4 vCPUs (Intel Xeon).", "PBEsol+U search for the lowest filling of the orbitals (15 atoms, 16 k-points, spin-polarised, light settings): 5.3 min on 4 vCPUs (Intel Xeon).", "r²SCAN+U single point with independent-particle optics, 2 runs (15 atoms, 256 k-points, spin-polarised): 4.0 min (1 k-point for the optics, 72 empty bands) and 25 min (104 empty bands, k·p interpolation between the k-points) on 16 vCPUs (Intel Xeon).", "Together these used 15 vCPU-hours."]}}